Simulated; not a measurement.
{"material": "amorphous Sc₁O₁.₂₉N₀.₁₄ on 4H-SiC", "family": "amorphous insulators on GaN and silicon carbide", "design": {"channel": "4H-SiC", "host": "Sc", "guest": null, "share": 0.4, "nitrogen": 0.1}, "what": "one periodic stack of partly crystallised Sc₁O₁.₂₉N₀.₁₄ and 4H-SiC(0001), with two interfaces", "formula": "Sc41C120H24N7O63Si120", "method": "Quenched from the melt with the learned potential PET-MAD, and partly relaxed in r²SCAN with the channel's inner planes held. The barriers use this stack's line-up, HSE06 edges for the channel, and dielectric-dependent PBE0 edges for the vibrating glass. The channel is two mirrored halves, whose backs are capped with hydrogen and face each other across a gap.", "check_against_measurements": {"summary": "Barriers for holes were compared with 18 photoemission values from three groups, mostly of simple oxides on GaN. A change of insulator within one group's values was 0.63 eV off, against 1.03 eV for predicting no change, but among the metal oxides alone it was hardly better than predicting no change. Barriers for electrons failed the same check (1.6 eV off, no better than no change), and oxynitrides, the interface's own dipole and the other properties are unchecked.", "properties": {"barrier for holes": {"bar": "missed, with an error in a change of 0.63 eV, where 0.5 was allowed and predicting no change gives 1.03", "least_change_taken_as_resolved": "0.65 eV"}}, "failed": {"barrier for electrons": "an error in a change of 1.63 eV, against a bar of 0.50 and 1.60 for predicting no change"}}, "known_limit": "Against 12 measured cases on GaN and SiC, ten of this method's conduction edges were within about 0.8 eV, as often high as low. MgO's was about 3 eV too low, and that of an oxide of Al and Ti 1.5 eV too high. So a change in the barrier for electrons between insulators was no better than predicting none.", "caveats": ["By our own rule, a cell is partly crystallised if its cations' strongest Bragg peak is over half a perfect crystal's. Glassy ones have 0.15 to 0.4 of it, and some lie between.", "The hybrid's gaps of these glasses can miss those of real films by about 2 eV either way. Silica's is 9.9 eV against a measured 8.9 (Afanas'ev and Stesmans, 2000), and MgO's barriers on GaN are 2.3 eV for holes and 0.1 for electrons, against a measured 1.2 and 2.8 (Supardan and colleagues, 2019)."], "quench_ps": 13.8, "partly_crystallised": true, "strongest_bragg_peak_of_the_cations": 0.502, "barriers_ev": {"electrons": 0.802, "holes": 1.116}, "r2scan_gap_at_one_k_point_ev": 2.91, "largest_force_left_ev_angstrom": 0.06, "structure_from_learned_potential": {"lattice_angstrom": [[9.228, 5.328, 0.0], [-9.228, 5.328, 0.0], [0.0, 0.0, 43.503]], "sites_fractional": [["Si", 0.001, 0.5038, 0.6307], ["Si", 0.1692, 0.8362, 0.6304], ["Si", 0.0029, 0.0034, 0.6295], ["Si", 0.1704, 0.3386, 0.6296], ["Si", 0.3345, 0.6699, 0.6305], ["Si", 0.3355, 0.1686, 0.6294], ["Si", 0.5014, 0.5043, 0.6296], ["Si", 0.6694, 0.8373, 0.6303], ["Si", 0.5031, 0.004, 0.6305], ["Si", 0.6676, 0.3358, 0.6309], ["Si", 0.8369, 0.6705, 0.63], ["Si", 0.8349, 0.1719, 0.6306], ["C", 0.1691, 0.6705, 0.6159], ["C", 0.3357, 0.0017, 0.6158], ["C", 0.1686, 0.1697, 0.6155], ["C", 0.3353, 0.5048, 0.6153], ["C", 0.502, 0.8362, 0.6164], ["C", 0.501, 0.3364, 0.616], ["C", 0.6697, 0.6707, 0.6157], ["C", 0.8358, 0.0039, 0.6162], ["C", 0.6681, 0.1691, 0.6157], ["C", 0.8341, 0.5026, 0.6159], ["C", 0.0034, 0.837, 0.6158], ["C", 0.0019, 0.3366, 0.6162], ["Si", 0.1671, 0.6673, 0.5723], ["Si", 0.3337, 0.0, 0.5722], ["Si", 0.1669, 0.1672, 0.572], ["Si", 0.3334, 0.501, 0.572], ["Si", 0.5002, 0.8338, 0.5724], ["Si", 0.5003, 0.3339, 0.5723], ["Si", 0.6671, 0.6673, 0.5722], ["Si", 0.8336, 0.0007, 0.5723], ["Si", 0.6668, 0.167, 0.5723], ["Si", 0.8333, 0.5003, 0.5724], ["Si", 0.0006, 0.8338, 0.5721], ["Si", 1.0, 0.3337, 0.5724], ["C", 0.1667, 0.5, 0.5577], ["C", 0.3333, 0.8333, 0.5577], ["C", 0.1667, 1.0, 0.5577], ["C", 0.3333, 0.3333, 0.5577], ["C", 0.5, 0.6667, 0.5577], ["C", 0.5, 0.1667, 0.5577], ["C", 0.6667, 0.5, 0.5577], ["C", 0.8333, 0.8333, 0.5577], ["C", 0.6667, 1.0, 0.5577], ["C", 0.8333, 0.3333, 0.5577], ["C", 0.0, 0.6667, 0.5577], ["C", 0.0, 0.1667, 0.5577], ["Si", 0.1667, 0.5, 0.5142], ["Si", 0.3333, 0.8333, 0.5142], ["Si", 0.1667, 1.0, 0.5142], ["Si", 0.3333, 0.3333, 0.5142], ["Si", 0.5, 0.6667, 0.5142], ["Si", 0.5, 0.1667, 0.5142], ["Si", 0.6667, 0.5, 0.5142], ["Si", 0.8333, 0.8333, 0.5142], ["Si", 0.6667, 1.0, 0.5142], ["Si", 0.8333, 0.3333, 0.5142], ["Si", 0.0, 0.6667, 0.5142], ["Si", 0.0, 0.1667, 0.5142], ["C", 0.1667, 0.6667, 0.4997], ["C", 0.3333, 0.0, 0.4997], ["C", 0.1667, 0.1667, 0.4997], ["C", 0.3333, 0.5, 0.4997], ["C", 0.5, 0.8333, 0.4997], ["C", 0.5, 0.3333, 0.4997], ["C", 0.6667, 0.6667, 0.4997], ["C", 0.8333, 0.0, 0.4997], ["C", 0.6667, 0.1667, 0.4997], ["C", 0.8333, 0.5, 0.4997], ["C", 0.0, 0.8333, 0.4997], ["C", 0.0, 0.3333, 0.4997], ["Si", 0.1667, 0.6667, 0.4563], ["Si", 0.3333, 0.0, 0.4563], ["Si", 0.1667, 0.1667, 0.4563], ["Si", 0.3333, 0.5, 0.4563], ["Si", 0.5, 0.8333, 0.4563], ["Si", 0.5, 0.3333, 0.4563], ["Si", 0.6667, 0.6667, 0.4563], ["Si", 0.8333, 0.0, 0.4563], ["Si", 0.6667, 0.1667, 0.4563], ["Si", 0.8333, 0.5, 0.4563], ["Si", 0.0, 0.8333, 0.4563], ["Si", 0.0, 0.3333, 0.4563], ["C", 1.0, 0.5, 0.442], ["C", 0.1667, 0.8333, 0.442], ["C", 0.0, 0.0, 0.442], ["C", 0.1667, 0.3333, 0.442], ["C", 0.3333, 0.6667, 0.442], ["C", 0.3333, 0.1667, 0.442], ["C", 0.5, 0.5, 0.442], ["C", 0.6667, 0.8333, 0.442], ["C", 0.5, 1.0, 0.442], ["C", 0.6667, 0.3333, 0.442], ["C", 0.8333, 0.6667, 0.442], ["C", 0.8333, 0.1667, 0.442], ["Si", 1.0, 0.5, 0.3984], ["Si", 0.1667, 0.8333, 0.3984], ["Si", 0.0, 0.0, 0.3984], ["Si", 0.1667, 0.3333, 0.3984], ["Si", 0.3333, 0.6667, 0.3984], ["Si", 0.3333, 0.1667, 0.3984], ["Si", 0.5, 0.5, 0.3984], ["Si", 0.6667, 0.8333, 0.3984], ["Si", 0.5, 1.0, 0.3984], ["Si", 0.6667, 0.3333, 0.3984], ["Si", 0.8333, 0.6667, 0.3984], ["Si", 0.8333, 0.1667, 0.3984], ["C", 0.1667, 0.6667, 0.3839], ["C", 0.3333, 0.0, 0.3839], ["C", 0.1667, 0.1667, 0.3839], ["C", 0.3333, 0.5, 0.3839], ["C", 0.5, 0.8333, 0.3839], ["C", 0.5, 0.3333, 0.3839], ["C", 0.6667, 0.6667, 0.3839], ["C", 0.8333, 0.0, 0.3839], ["C", 0.6667, 0.1667, 0.3839], ["C", 0.8333, 0.5, 0.3839], ["C", 0.0, 0.8333, 0.3839], ["C", 0.0, 0.3333, 0.3839], ["H", 0.1667, 0.6667, 0.3593], ["H", 0.3333, 0.0, 0.3593], ["H", 0.1667, 0.1667, 0.3593], ["H", 0.3333, 0.5, 0.3593], ["H", 0.5, 0.8333, 0.3593], ["H", 0.5, 0.3333, 0.3593], ["H", 0.6667, 0.6667, 0.3593], ["H", 0.8333, 0.0, 0.3593], ["H", 0.6667, 0.1667, 0.3593], ["H", 0.8333, 0.5, 0.3593], ["H", 0.0, 0.8333, 0.3593], ["H", 0.0, 0.3333, 0.3593], ["Si", 0.9977, 0.499, 0.0004], ["Si", 0.165, 0.8309, 0.0001], ["Si", 0.9992, 0.0007, 0.0005], ["Si", 0.165, 0.3349, 1.0], ["Si", 0.3324, 0.6663, 1.0], ["Si", 0.3326, 0.1664, 0.9983], ["Si", 0.4979, 0.4965, 0.9989], ["Si", 0.6656, 0.8324, 0.999], ["Si", 0.4983, 0.9981, 0.0003], ["Si", 0.6634, 0.331, 0.9999], ["Si", 0.8294, 0.6646, 0.0004], ["Si", 0.8322, 0.1643, 0.0002], ["C", 0.1652, 0.6653, 0.0145], ["C", 0.3315, 0.9986, 0.0138], ["C", 0.1661, 0.1667, 0.0141], ["C", 0.3335, 0.5002, 0.0139], ["C", 0.4992, 0.8328, 0.0143], ["C", 0.4984, 0.3315, 0.0141], ["C", 0.6637, 0.6648, 0.0141], ["C", 0.8324, 0.9985, 0.0145], ["C", 0.6652, 0.1654, 0.014], ["C", 0.8303, 0.4982, 0.0142], ["C", 0.9981, 0.832, 0.0138], ["C", 0.9972, 0.3325, 0.0144], ["Si", 0.1666, 0.6665, 0.058], ["Si", 0.333, 0.9998, 0.0576], ["Si", 0.1668, 0.1668, 0.0576], ["Si", 0.3338, 0.5002, 0.0576], ["Si", 0.4999, 0.8332, 0.0578], ["Si", 0.4996, 0.3331, 0.0576], ["Si", 0.6659, 0.6662, 0.0576], ["Si", 0.8332, 0.9998, 0.0579], ["Si", 0.6663, 0.1664, 0.0578], ["Si", 0.8325, 0.4996, 0.0579], ["Si", 0.9997, 0.8332, 0.0578], ["Si", 0.9995, 0.333, 0.0578], ["C", 0.1667, 0.5, 0.0722], ["C", 0.3333, 0.8333, 0.0722], ["C", 0.1667, 1.0, 0.0722], ["C", 0.3333, 0.3333, 0.0722], ["C", 0.5, 0.6667, 0.0722], ["C", 0.5, 0.1667, 0.0722], ["C", 0.6667, 0.5, 0.0722], ["C", 0.8333, 0.8333, 0.0722], ["C", 0.6667, 1.0, 0.0722], ["C", 0.8333, 0.3333, 0.0722], ["C", 0.0, 0.6667, 0.0722], ["C", 0.0, 0.1667, 0.0722], ["Si", 0.1667, 0.5, 0.1158], ["Si", 0.3333, 0.8333, 0.1158], ["Si", 0.1667, 1.0, 0.1158], ["Si", 0.3333, 0.3333, 0.1158], ["Si", 0.5, 0.6667, 0.1158], ["Si", 0.5, 0.1667, 0.1158], ["Si", 0.6667, 0.5, 0.1158], ["Si", 0.8333, 0.8333, 0.1158], ["Si", 0.6667, 1.0, 0.1158], ["Si", 0.8333, 0.3333, 0.1158], ["Si", 0.0, 0.6667, 0.1158], ["Si", 0.0, 0.1667, 0.1158], ["C", 0.1667, 0.6667, 0.1303], ["C", 0.3333, 0.0, 0.1303], ["C", 0.1667, 0.1667, 0.1303], ["C", 0.3333, 0.5, 0.1303], ["C", 0.5, 0.8333, 0.1303], ["C", 0.5, 0.3333, 0.1303], ["C", 0.6667, 0.6667, 0.1303], ["C", 0.8333, 0.0, 0.1303], ["C", 0.6667, 0.1667, 0.1303], ["C", 0.8333, 0.5, 0.1303], ["C", 0.0, 0.8333, 0.1303], ["C", 0.0, 0.3333, 0.1303], ["Si", 0.1667, 0.6667, 0.1736], ["Si", 0.3333, 0.0, 0.1736], ["Si", 0.1667, 0.1667, 0.1736], ["Si", 0.3333, 0.5, 0.1736], ["Si", 0.5, 0.8333, 0.1736], ["Si", 0.5, 0.3333, 0.1736], ["Si", 0.6667, 0.6667, 0.1736], ["Si", 0.8333, 0.0, 0.1736], ["Si", 0.6667, 0.1667, 0.1736], ["Si", 0.8333, 0.5, 0.1736], ["Si", 0.0, 0.8333, 0.1736], ["Si", 0.0, 0.3333, 0.1736], ["C", 1.0, 0.5, 0.188], ["C", 0.1667, 0.8333, 0.188], ["C", 0.0, 0.0, 0.188], ["C", 0.1667, 0.3333, 0.188], ["C", 0.3333, 0.6667, 0.188], ["C", 0.3333, 0.1667, 0.188], ["C", 0.5, 0.5, 0.188], ["C", 0.6667, 0.8333, 0.188], ["C", 0.5, 1.0, 0.188], ["C", 0.6667, 0.3333, 0.188], ["C", 0.8333, 0.6667, 0.188], ["C", 0.8333, 0.1667, 0.188], ["Si", 1.0, 0.5, 0.2315], ["Si", 0.1667, 0.8333, 0.2315], ["Si", 0.0, 0.0, 0.2315], ["Si", 0.1667, 0.3333, 0.2315], ["Si", 0.3333, 0.6667, 0.2315], ["Si", 0.3333, 0.1667, 0.2315], ["Si", 0.5, 0.5, 0.2315], ["Si", 0.6667, 0.8333, 0.2315], ["Si", 0.5, 1.0, 0.2315], ["Si", 0.6667, 0.3333, 0.2315], ["Si", 0.8333, 0.6667, 0.2315], ["Si", 0.8333, 0.1667, 0.2315], ["C", 0.1667, 0.6667, 0.246], ["C", 0.3333, 0.0, 0.246], ["C", 0.1667, 0.1667, 0.246], ["C", 0.3333, 0.5, 0.246], ["C", 0.5, 0.8333, 0.246], ["C", 0.5, 0.3333, 0.246], ["C", 0.6667, 0.6667, 0.246], ["C", 0.8333, 0.0, 0.246], ["C", 0.6667, 0.1667, 0.246], ["C", 0.8333, 0.5, 0.246], ["C", 0.0, 0.8333, 0.246], ["C", 0.0, 0.3333, 0.246], ["H", 0.1667, 0.6667, 0.2706], ["H", 0.3333, 0.0, 0.2706], ["H", 0.1667, 0.1667, 0.2706], ["H", 0.3333, 0.5, 0.2706], ["H", 0.5, 0.8333, 0.2706], ["H", 0.5, 0.3333, 0.2706], ["H", 0.6667, 0.6667, 0.2706], ["H", 0.8333, 0.0, 0.2706], ["H", 0.6667, 0.1667, 0.2706], ["H", 0.8333, 0.5, 0.2706], ["H", 0.0, 0.8333, 0.2706], ["H", 0.0, 0.3333, 0.2706], ["Sc", 0.2663, 0.3505, 0.8046], ["Sc", 0.6757, 0.1679, 0.9334], ["O", 0.3366, 0.3383, 0.7198], ["O", 0.7112, 0.7274, 0.8457], ["N", 0.6651, 0.8326, 0.96], ["O", 0.6649, 0.5043, 0.7254], ["O", 0.9332, 0.3373, 0.8416], ["O", 0.3341, 0.6722, 0.6692], ["Sc", 0.8306, 0.5339, 0.7528], ["O", 0.5068, 0.8629, 0.8503], ["N", 0.1707, 0.1665, 0.8293], ["Sc", 0.4855, 0.3258, 0.9274], ["O", 0.8552, 0.0105, 0.8431], ["Sc", 0.5107, 0.8457, 0.6999], ["N", 0.9895, 0.6593, 0.9066], ["N", 0.086, 0.34, 0.7864], ["Sc", 0.4931, 0.8274, 0.9341], ["O", 0.1149, 0.9274, 0.7865], ["O", 0.7702, 0.7168, 0.7846], ["O", 0.8357, 0.8379, 0.7185], ["N", 0.3339, 0.1678, 0.9592], ["Sc", 0.1699, 0.1956, 0.9373], ["Sc", 0.4033, 0.7643, 0.8073], ["Sc", 0.0756, 0.5138, 0.8104], ["O", 0.6732, 0.0045, 0.9072], ["O", 0.1777, 0.506, 0.7208], ["O", 0.4977, 0.9982, 0.9615], ["Sc", 0.7238, 0.3384, 0.8156], ["O", 0.1689, 0.8378, 0.6692], ["O", 0.3863, 0.9593, 0.7867], ["Sc", 0.9863, 0.3227, 0.8855], ["O", 0.8272, 0.6618, 0.962], ["O", 0.575, 0.8602, 0.781], ["O", 0.9986, 0.0022, 0.9617], ["O", 0.0235, 0.6975, 0.7288], ["O", 0.9874, 0.7959, 0.8497], ["O", 0.1681, 0.5008, 0.8983], ["O", 0.6719, 0.8436, 0.6685], ["Sc", 0.8351, 0.4936, 0.9328], ["Sc", 0.3139, 0.0826, 0.8122], ["Sc", 0.709, 0.2276, 0.7002], ["O", 0.5216, 0.6794, 0.7197], ["N", 0.321, 0.8106, 0.9051], ["Sc", 0.6227, 0.5693, 0.8134], ["O", 0.0077, 0.514, 0.6676], ["Sc", 0.8091, 0.6416, 0.8728], ["O", 0.8482, 0.368, 0.7313], ["O", 0.3277, 0.1554, 0.6672], ["O", 0.9089, 0.5092, 0.7924], ["O", 0.5213, 0.6987, 0.9024], ["Sc", 0.911, 0.1689, 0.8112], ["Sc", 0.0182, 0.3406, 0.7424], ["O", 0.5024, 0.517, 0.6671], ["Sc", 0.1059, 0.0854, 0.7617], ["Sc", 0.4924, 0.3281, 0.7448], ["O", 0.7127, 0.4861, 0.8426], ["Sc", 0.4849, 0.0408, 0.8665], ["O", 0.5025, 0.1498, 0.9084], ["O", 0.1614, 0.3386, 0.963], ["O", 0.1751, 0.0119, 0.7215], ["O", 0.8305, 0.327, 0.9092], ["Sc", 0.7243, 0.845, 0.7574], ["O", 0.0219, 0.1631, 0.7237], ["O", 0.6708, 0.5056, 0.9098], ["Sc", 0.1467, 0.6465, 0.6975], ["O", 0.7457, 0.1802, 0.7911], ["Sc", 0.2045, 0.8242, 0.7613], ["O", 0.8445, 0.6861, 0.6678], ["Sc", 0.8358, 0.0014, 0.9334], ["O", 0.5313, 0.1744, 0.8327], ["O", 0.2835, 0.9974, 0.8565], ["O", 0.3297, 0.6752, 0.9622], ["Sc", 0.3432, 0.5069, 0.6987], ["O", 0.9045, 0.0077, 0.7804], ["Sc", 0.0027, 0.834, 0.6981], ["O", 0.5008, 0.0033, 0.6689], ["O", 0.6241, 0.4064, 0.783], ["O", 0.9955, 0.5072, 0.9628], ["O", 0.331, 0.8436, 0.7207], ["O", 0.5038, 0.4902, 0.9609], ["Sc", 0.5855, 0.0457, 0.7643], ["O", 0.3137, 0.2787, 0.9017], ["Sc", 0.9146, 0.8773, 0.8169], ["Sc", 0.3233, 0.9944, 0.9335], ["O", 0.666, 0.3279, 0.6678], ["O", 0.4192, 0.5612, 0.8167], ["O", 0.8236, 0.153, 0.9623], ["O", 0.0116, 0.1542, 0.9032], ["O", 0.2211, 0.67, 0.7817], ["Sc", 0.6911, 0.8753, 0.8691], ["O", 0.1871, 0.3436, 0.6671], ["O", 0.2116, 0.6722, 0.8433], ["O", 0.8298, 0.1709, 0.6686], ["O", 0.1613, 0.8269, 0.9618], ["N", 0.6822, 0.011, 0.7242], ["Sc", 0.1835, 0.1859, 0.6935], ["O", 0.6648, 0.3274, 0.9613], ["O", 0.8225, 0.8246, 0.9078], ["O", 0.3208, 0.2273, 0.7765], ["O", 0.5181, 0.1624, 0.728], ["Sc", 0.6696, 0.6454, 0.6957], ["Sc", 0.1479, 0.7911, 0.8716], ["Sc", 0.1692, 0.1171, 0.8732], ["O", 0.0072, 0.0071, 0.6682], ["Sc", 0.841, 0.0209, 0.6967], ["O", 0.1521, 0.9779, 0.9096], ["Sc", 0.1587, 0.6314, 0.9314], ["Sc", 0.6451, 0.6598, 0.9335], ["Sc", 0.9912, 0.8216, 0.9329], ["Sc", 0.3541, 0.0224, 0.698], ["Sc", 0.3452, 0.6619, 0.8759]]}, "structure_after_r2scan": {"lattice_angstrom": [[9.228, 5.328, 0.0], [-9.228, 5.328, 0.0], [0.0, 0.0, 43.503]], "sites_fractional": [["Si", 0.0001, 0.5016, 0.6305], ["Si", 0.1682, 0.834, 0.6302], ["Si", 0.0021, 0.0015, 0.6294], ["Si", 0.1699, 0.3367, 0.6295], ["Si", 0.3335, 0.6676, 0.6304], ["Si", 0.335, 0.1667, 0.6294], ["Si", 0.5006, 0.5022, 0.6295], ["Si", 0.6684, 0.835, 0.6302], ["Si", 0.5024, 0.0022, 0.6303], ["Si", 0.6672, 0.3342, 0.6308], ["Si", 0.8358, 0.6682, 0.6297], ["Si", 0.8342, 0.1698, 0.6304], ["C", 0.1681, 0.6683, 0.6158], ["C", 0.335, 1.0, 0.6157], ["C", 0.1681, 0.168, 0.6155], ["C", 0.3347, 0.503, 0.6153], ["C", 0.5011, 0.8344, 0.6163], ["C", 0.5005, 0.3347, 0.616], ["C", 0.6688, 0.6687, 0.6157], ["C", 0.835, 0.0021, 0.6161], ["C", 0.6676, 0.1676, 0.6156], ["C", 0.8336, 0.501, 0.6158], ["C", 0.0025, 0.8352, 0.6157], ["C", 0.0014, 0.3348, 0.6161], ["Si", 0.167, 0.667, 0.5723], ["Si", 0.3336, 0.9996, 0.5722], ["Si", 0.1668, 0.1668, 0.5721], ["Si", 0.3334, 0.5007, 0.572], ["Si", 0.5, 0.8333, 0.5724], ["Si", 0.5001, 0.3335, 0.5723], ["Si", 0.667, 0.6669, 0.5722], ["Si", 0.8335, 0.0003, 0.5723], ["Si", 0.6667, 0.1667, 0.5723], ["Si", 0.8331, 0.4999, 0.5724], ["Si", 0.0006, 0.8335, 0.5721], ["Si", 1.0, 0.3335, 0.5724], ["C", 0.1667, 0.5, 0.5577], ["C", 0.3333, 0.8333, 0.5577], ["C", 0.1667, 1.0, 0.5577], ["C", 0.3333, 0.3333, 0.5577], ["C", 0.5, 0.6667, 0.5577], ["C", 0.5, 0.1667, 0.5577], ["C", 0.6667, 0.5, 0.5577], ["C", 0.8333, 0.8333, 0.5577], ["C", 0.6667, 1.0, 0.5577], ["C", 0.8333, 0.3333, 0.5577], ["C", 0.0, 0.6667, 0.5577], ["C", 0.0, 0.1667, 0.5577], ["Si", 0.1667, 0.5, 0.5142], ["Si", 0.3333, 0.8333, 0.5142], ["Si", 0.1667, 1.0, 0.5142], ["Si", 0.3333, 0.3333, 0.5142], ["Si", 0.5, 0.6667, 0.5142], ["Si", 0.5, 0.1667, 0.5142], ["Si", 0.6667, 0.5, 0.5142], ["Si", 0.8333, 0.8333, 0.5142], ["Si", 0.6667, 1.0, 0.5142], ["Si", 0.8333, 0.3333, 0.5142], ["Si", 0.0, 0.6667, 0.5142], ["Si", 0.0, 0.1667, 0.5142], ["C", 0.1667, 0.6667, 0.4997], ["C", 0.3333, 0.0, 0.4997], ["C", 0.1667, 0.1667, 0.4997], ["C", 0.3333, 0.5, 0.4997], ["C", 0.5, 0.8333, 0.4997], ["C", 0.5, 0.3333, 0.4997], ["C", 0.6667, 0.6667, 0.4997], ["C", 0.8333, 0.0, 0.4997], ["C", 0.6667, 0.1667, 0.4997], ["C", 0.8333, 0.5, 0.4997], ["C", 0.0, 0.8333, 0.4997], ["C", 0.0, 0.3333, 0.4997], ["Si", 0.1667, 0.6667, 0.4563], ["Si", 0.3333, 0.0, 0.4563], ["Si", 0.1667, 0.1667, 0.4563], ["Si", 0.3333, 0.5, 0.4563], ["Si", 0.5, 0.8333, 0.4563], ["Si", 0.5, 0.3333, 0.4563], ["Si", 0.6667, 0.6667, 0.4563], ["Si", 0.8333, 0.0, 0.4563], ["Si", 0.6667, 0.1667, 0.4563], ["Si", 0.8333, 0.5, 0.4563], ["Si", 0.0, 0.8333, 0.4563], ["Si", 0.0, 0.3333, 0.4563], ["C", 1.0, 0.5, 0.442], ["C", 0.1667, 0.8333, 0.442], ["C", 0.0, 0.0, 0.442], ["C", 0.1667, 0.3333, 0.442], ["C", 0.3333, 0.6667, 0.442], ["C", 0.3333, 0.1667, 0.442], ["C", 0.5, 0.5, 0.442], ["C", 0.6667, 0.8333, 0.442], ["C", 0.5, 1.0, 0.442], ["C", 0.6667, 0.3333, 0.442], ["C", 0.8333, 0.6667, 0.442], ["C", 0.8333, 0.1667, 0.442], ["Si", 1.0, 0.5, 0.3984], ["Si", 0.1667, 0.8333, 0.3984], ["Si", 0.0, 0.0, 0.3984], ["Si", 0.1667, 0.3333, 0.3984], ["Si", 0.3333, 0.6667, 0.3984], ["Si", 0.3333, 0.1667, 0.3984], ["Si", 0.5, 0.5, 0.3984], ["Si", 0.6667, 0.8333, 0.3984], ["Si", 0.5, 1.0, 0.3984], ["Si", 0.6667, 0.3333, 0.3984], ["Si", 0.8333, 0.6667, 0.3984], ["Si", 0.8333, 0.1667, 0.3984], ["C", 0.1667, 0.6667, 0.3839], ["C", 0.3333, 0.0, 0.3839], ["C", 0.1667, 0.1667, 0.3839], ["C", 0.3333, 0.5, 0.3839], ["C", 0.5, 0.8333, 0.3839], ["C", 0.5, 0.3333, 0.3839], ["C", 0.6667, 0.6667, 0.3839], ["C", 0.8333, 0.0, 0.3839], ["C", 0.6667, 0.1667, 0.3839], ["C", 0.8333, 0.5, 0.3839], ["C", 0.0, 0.8333, 0.3839], ["C", 0.0, 0.3333, 0.3839], ["H", 0.1667, 0.6667, 0.3593], ["H", 0.3333, 0.0, 0.3593], ["H", 0.1667, 0.1667, 0.3593], ["H", 0.3333, 0.5, 0.3593], ["H", 0.5, 0.8333, 0.3593], ["H", 0.5, 0.3333, 0.3593], ["H", 0.6667, 0.6667, 0.3593], ["H", 0.8333, 0.0, 0.3593], ["H", 0.6667, 0.1667, 0.3593], ["H", 0.8333, 0.5, 0.3593], ["H", 0.0, 0.8333, 0.3593], ["H", 0.0, 0.3333, 0.3593], ["Si", 0.9978, 0.4981, 0.0005], ["Si", 0.1645, 0.8297, 0.0001], ["Si", 0.9989, 0.9998, 0.0005], ["Si", 0.1646, 0.3343, 0.0], ["Si", 0.3319, 0.6653, 0.0001], ["Si", 0.3325, 0.1657, 0.9984], ["Si", 0.4978, 0.4956, 0.999], ["Si", 0.6655, 0.8314, 0.999], ["Si", 0.4979, 0.9971, 0.0004], ["Si", 0.6635, 0.3301, 0.9999], ["Si", 0.8296, 0.6636, 0.0003], ["Si", 0.8319, 0.1634, 0.0001], ["C", 0.165, 0.6645, 0.0146], ["C", 0.3313, 0.9977, 0.0138], ["C", 0.1658, 0.1661, 0.0141], ["C", 0.3334, 0.4995, 0.0139], ["C", 0.499, 0.832, 0.0143], ["C", 0.4986, 0.331, 0.0141], ["C", 0.664, 0.6639, 0.014], ["C", 0.8324, 0.9981, 0.0145], ["C", 0.665, 0.1645, 0.014], ["C", 0.8304, 0.4975, 0.0142], ["C", 0.9981, 0.8315, 0.0138], ["C", 0.997, 0.3316, 0.0144], ["Si", 0.1666, 0.6663, 0.0579], ["Si", 0.3329, 0.9996, 0.0575], ["Si", 0.1666, 0.1666, 0.0575], ["Si", 0.3337, 0.5, 0.0575], ["Si", 0.4999, 0.833, 0.0577], ["Si", 0.4996, 0.3329, 0.0575], ["Si", 0.6659, 0.666, 0.0575], ["Si", 0.8332, 0.9996, 0.0578], ["Si", 0.6663, 0.1663, 0.0577], ["Si", 0.8324, 0.4993, 0.0578], ["Si", 0.9996, 0.8331, 0.0577], ["Si", 0.9993, 0.3328, 0.0578], ["C", 0.1667, 0.5, 0.0722], ["C", 0.3333, 0.8333, 0.0722], ["C", 0.1667, 1.0, 0.0722], ["C", 0.3333, 0.3333, 0.0722], ["C", 0.5, 0.6667, 0.0722], ["C", 0.5, 0.1667, 0.0722], ["C", 0.6667, 0.5, 0.0722], ["C", 0.8333, 0.8333, 0.0722], ["C", 0.6667, 1.0, 0.0722], ["C", 0.8333, 0.3333, 0.0722], ["C", 0.0, 0.6667, 0.0722], ["C", 0.0, 0.1667, 0.0722], ["Si", 0.1667, 0.5, 0.1158], ["Si", 0.3333, 0.8333, 0.1158], ["Si", 0.1667, 1.0, 0.1158], ["Si", 0.3333, 0.3333, 0.1158], ["Si", 0.5, 0.6667, 0.1158], ["Si", 0.5, 0.1667, 0.1158], ["Si", 0.6667, 0.5, 0.1158], ["Si", 0.8333, 0.8333, 0.1158], ["Si", 0.6667, 1.0, 0.1158], ["Si", 0.8333, 0.3333, 0.1158], ["Si", 0.0, 0.6667, 0.1158], ["Si", 0.0, 0.1667, 0.1158], ["C", 0.1667, 0.6667, 0.1303], ["C", 0.3333, 0.0, 0.1303], ["C", 0.1667, 0.1667, 0.1303], ["C", 0.3333, 0.5, 0.1303], ["C", 0.5, 0.8333, 0.1303], ["C", 0.5, 0.3333, 0.1303], ["C", 0.6667, 0.6667, 0.1303], ["C", 0.8333, 0.0, 0.1303], ["C", 0.6667, 0.1667, 0.1303], ["C", 0.8333, 0.5, 0.1303], ["C", 0.0, 0.8333, 0.1303], ["C", 0.0, 0.3333, 0.1303], ["Si", 0.1667, 0.6667, 0.1736], ["Si", 0.3333, 0.0, 0.1736], ["Si", 0.1667, 0.1667, 0.1736], ["Si", 0.3333, 0.5, 0.1736], ["Si", 0.5, 0.8333, 0.1736], ["Si", 0.5, 0.3333, 0.1736], ["Si", 0.6667, 0.6667, 0.1736], ["Si", 0.8333, 0.0, 0.1736], ["Si", 0.6667, 0.1667, 0.1736], ["Si", 0.8333, 0.5, 0.1736], ["Si", 0.0, 0.8333, 0.1736], ["Si", 0.0, 0.3333, 0.1736], ["C", 1.0, 0.5, 0.188], ["C", 0.1667, 0.8333, 0.188], ["C", 0.0, 0.0, 0.188], ["C", 0.1667, 0.3333, 0.188], ["C", 0.3333, 0.6667, 0.188], ["C", 0.3333, 0.1667, 0.188], ["C", 0.5, 0.5, 0.188], ["C", 0.6667, 0.8333, 0.188], ["C", 0.5, 1.0, 0.188], ["C", 0.6667, 0.3333, 0.188], ["C", 0.8333, 0.6667, 0.188], ["C", 0.8333, 0.1667, 0.188], ["Si", 1.0, 0.5, 0.2315], ["Si", 0.1667, 0.8333, 0.2315], ["Si", 0.0, 0.0, 0.2315], ["Si", 0.1667, 0.3333, 0.2315], ["Si", 0.3333, 0.6667, 0.2315], ["Si", 0.3333, 0.1667, 0.2315], ["Si", 0.5, 0.5, 0.2315], ["Si", 0.6667, 0.8333, 0.2315], ["Si", 0.5, 1.0, 0.2315], ["Si", 0.6667, 0.3333, 0.2315], ["Si", 0.8333, 0.6667, 0.2315], ["Si", 0.8333, 0.1667, 0.2315], ["C", 0.1667, 0.6667, 0.246], ["C", 0.3333, 0.0, 0.246], ["C", 0.1667, 0.1667, 0.246], ["C", 0.3333, 0.5, 0.246], ["C", 0.5, 0.8333, 0.246], ["C", 0.5, 0.3333, 0.246], ["C", 0.6667, 0.6667, 0.246], ["C", 0.8333, 0.0, 0.246], ["C", 0.6667, 0.1667, 0.246], ["C", 0.8333, 0.5, 0.246], ["C", 0.0, 0.8333, 0.246], ["C", 0.0, 0.3333, 0.246], ["H", 0.1667, 0.6667, 0.2706], ["H", 0.3333, 0.0, 0.2706], ["H", 0.1667, 0.1667, 0.2706], ["H", 0.3333, 0.5, 0.2706], ["H", 0.5, 0.8333, 0.2706], ["H", 0.5, 0.3333, 0.2706], ["H", 0.6667, 0.6667, 0.2706], ["H", 0.8333, 0.0, 0.2706], ["H", 0.6667, 0.1667, 0.2706], ["H", 0.8333, 0.5, 0.2706], ["H", 0.0, 0.8333, 0.2706], ["H", 0.0, 0.3333, 0.2706], ["Sc", 0.268, 0.3459, 0.8027], ["Sc", 0.6745, 0.1653, 0.9333], ["O", 0.3367, 0.3346, 0.7193], ["O", 0.7078, 0.7179, 0.8456], ["N", 0.6665, 0.8314, 0.9599], ["O", 0.6629, 0.4998, 0.7258], ["O", 0.9311, 0.3286, 0.8416], ["O", 0.3325, 0.6684, 0.6691], ["Sc", 0.8292, 0.5258, 0.7526], ["O", 0.5063, 0.8533, 0.8504], ["N", 0.1883, 0.1745, 0.8304], ["Sc", 0.4853, 0.3233, 0.9276], ["O", 0.8611, 0.0012, 0.843], ["Sc", 0.509, 0.8411, 0.6994], ["N", 0.9895, 0.656, 0.9066], ["N", 0.0823, 0.3307, 0.7865], ["Sc", 0.4942, 0.8256, 0.9345], ["O", 0.111, 0.9196, 0.7868], ["O", 0.7667, 0.7067, 0.7842], ["O", 0.8348, 0.8336, 0.7183], ["N", 0.3337, 0.1662, 0.9592], ["Sc", 0.1697, 0.1944, 0.9376], ["Sc", 0.4023, 0.7536, 0.8073], ["Sc", 0.0718, 0.5047, 0.8107], ["O", 0.672, 0.0012, 0.907], ["O", 0.1749, 0.5003, 0.7209], ["O", 0.4972, 0.996, 0.9616], ["Sc", 0.7193, 0.3278, 0.8157], ["O", 0.1677, 0.834, 0.6689], ["O", 0.3838, 0.9536, 0.786], ["Sc", 0.9865, 0.3204, 0.8859], ["O", 0.8277, 0.6604, 0.9619], ["O", 0.5725, 0.8538, 0.7805], ["O", 0.9982, 0.0007, 0.9616], ["O", 0.0204, 0.6911, 0.7286], ["O", 0.9826, 0.7774, 0.8479], ["O", 0.1681, 0.4984, 0.8988], ["O", 0.6704, 0.8394, 0.6684], ["Sc", 0.8352, 0.4906, 0.9332], ["Sc", 0.3153, 0.0782, 0.8127], ["Sc", 0.7064, 0.2226, 0.6995], ["O", 0.5216, 0.6759, 0.7196], ["N", 0.3231, 0.8098, 0.9046], ["Sc", 0.6199, 0.5594, 0.8132], ["O", 0.0056, 0.5102, 0.6674], ["Sc", 0.8058, 0.6324, 0.8726], ["O", 0.8447, 0.3606, 0.731], ["O", 0.3263, 0.1517, 0.6671], ["O", 0.9051, 0.499, 0.7923], ["O", 0.5223, 0.6958, 0.9029], ["Sc", 0.9073, 0.1599, 0.8111], ["Sc", 0.0151, 0.3336, 0.7425], ["O", 0.5012, 0.5144, 0.667], ["Sc", 0.102, 0.0739, 0.7606], ["Sc", 0.4902, 0.3206, 0.7444], ["O", 0.7086, 0.4758, 0.8426], ["Sc", 0.479, 0.0273, 0.8677], ["O", 0.5002, 0.1455, 0.9085], ["O", 0.1612, 0.3374, 0.963], ["O", 0.1724, 0.0062, 0.7209], ["O", 0.8308, 0.3241, 0.9094], ["Sc", 0.7205, 0.837, 0.7571], ["O", 0.0206, 0.1579, 0.7237], ["O", 0.6711, 0.5025, 0.91], ["Sc", 0.1447, 0.6409, 0.6973], ["O", 0.7437, 0.1719, 0.7908], ["Sc", 0.203, 0.817, 0.7616], ["O", 0.8422, 0.6821, 0.6675], ["Sc", 0.8361, 0.0005, 0.9333], ["O", 0.5295, 0.1613, 0.8332], ["O", 0.279, 0.9878, 0.8562], ["O", 0.3301, 0.6745, 0.9623], ["Sc", 0.3419, 0.5032, 0.6988], ["O", 0.9024, 0.9991, 0.7802], ["Sc", 0.0005, 0.828, 0.6977], ["O", 0.5004, 0.0008, 0.6688], ["O", 0.6182, 0.3941, 0.7833], ["O", 0.9958, 0.5057, 0.9629], ["O", 0.3285, 0.8378, 0.7205], ["O", 0.5044, 0.4889, 0.9611], ["Sc", 0.5822, 0.0383, 0.764], ["O", 0.3142, 0.2786, 0.9021], ["Sc", 0.9109, 0.8637, 0.816], ["Sc", 0.3222, 0.9917, 0.9339], ["O", 0.6654, 0.3266, 0.6677], ["O", 0.4202, 0.5561, 0.8145], ["O", 0.8226, 0.1508, 0.9622], ["O", 0.0113, 0.1521, 0.9033], ["O", 0.2181, 0.6625, 0.782], ["Sc", 0.6936, 0.8692, 0.8693], ["O", 0.1865, 0.3407, 0.6671], ["O", 0.2112, 0.6616, 0.8435], ["O", 0.8285, 0.1666, 0.6684], ["O", 0.1603, 0.8246, 0.9617], ["N", 0.6807, 0.0055, 0.7239], ["Sc", 0.1821, 0.1826, 0.6932], ["O", 0.6646, 0.3252, 0.9613], ["O", 0.822, 0.8225, 0.9075], ["O", 0.3145, 0.2165, 0.7752], ["O", 0.5158, 0.1563, 0.7273], ["Sc", 0.6682, 0.6396, 0.6957], ["Sc", 0.1444, 0.7815, 0.8709], ["Sc", 0.1707, 0.1167, 0.8738], ["O", 0.0059, 0.0036, 0.668], ["Sc", 0.8396, 0.0159, 0.6964], ["O", 0.1527, 0.9762, 0.9098], ["Sc", 0.1593, 0.6285, 0.9318], ["Sc", 0.646, 0.6574, 0.9338], ["Sc", 0.9909, 0.8199, 0.9328], ["Sc", 0.3515, 0.0164, 0.6976], ["Sc", 0.3466, 0.6573, 0.8765]]}, "definitions": "The barrier for holes is the channel's valence edge less the insulator's, and that for electrons is the insulator's conduction edge less the channel's. By our own rule, the glass's valence edge passes over one filled level for every 20 anions, which in oxides usually puts it 0.2 to 0.7 eV under the highest, and with nitrogen can put it further. Its conduction edge passes over up to as many empty levels that are spread over fewer than ten atoms.", "run_times": ["r²SCAN and HSE06 on the channel's crystal (8 atoms): 8 s on 16 vCPUs (Intel Xeon).", "melt, quench and vibrations of the glass with PET-MAD, 6 runs (107 atoms): 2,250 to 2,379 s each on 4 vCPUs (AMD EPYC).", "r²SCAN relaxation of the glass in the DFT code, 6 runs (107 atoms): 133 to 619 s each on 16 vCPUs (AMD EPYC, Intel Xeon).", "levels of the glass in the DFT code, once with HSE06 and twice with dielectric-dependent PBE0, 6 runs (107 atoms): 190 to 621 s each on 16 vCPUs (AMD EPYC, Intel Xeon).", "melt and quench of the insulator on the channel with PET-MAD, 10 runs (279 atoms): 700 to 2,378 s each on 16 vCPUs (AMD EPYC, Intel Xeon).", "r²SCAN relaxation of the stack in the DFT code, 10 runs (375 atoms): 166 to 859 s each on 16 vCPUs (AMD EPYC, Intel Xeon)."]}